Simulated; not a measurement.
{"material": "amorphous Fe₇₈B₁₄Hf₈", "nominal_atomic_percent": {"B": 14.0, "Fe": 78.0, "Hf": 8.0}, "how_its_cells_were_made": "The learned potential PET-OMat-S 1.0 cooled 4 melts of about 100 atoms (starting temperature 3100 to 4100 K) at 84 to 110 K/ps, with its pressure corrected to DFT's, to 45% of their starting temperature, and then to 300 K in a few ps. VASP, in r²SCAN at one k-point, with collinear spin from a ferromagnetic start, then relaxed each glass's atoms and volume at 0 K. So fast a quench leaves more disorder than a real glass has, and the composition may really crystallise or unmix.", "cell": "Number 3 of 4. One cell's values scatter about the glass's.", "atoms_in_the_cell": {"B": 14, "Fe": 78, "Hf": 8}, "structure": {"method": "A learned potential's quench, relaxed in r²SCAN by VASP.", "cubic_cell_side_angstrom": 10.57, "positions_angstrom": {"B": [[5.3, 6.38, 4.09], [0.82, 9.02, 0.22], [9.04, 0.65, 10.33], [5.86, 0.84, 5.39], [6.38, 2.61, 7.65], [0.9, 3.71, 8.75], [3.1, 5.2, 8.21], [7.93, 7.45, 7.92], [8.1, 1.85, 3.33], [10.23, 8.47, 9.59], [5.71, 0.2, 8.85], [8.29, 5.92, 8.78], [2.39, 6.7, 7.58], [5.46, 3.69, 4.72]], "Fe": [[0.63, 7.05, 3.18], [0.67, 2.95, 2.68], [9.54, 4.89, 10.28], [0.64, 9.27, 2.16], [4.26, 9.34, 9.5], [7.16, 8.88, 1.7], [0.79, 1.7, 4.84], [1.34, 5.03, 6.81], [7.47, 3.71, 2.46], [6.93, 5.22, 4.24], [4.15, 0.17, 4.59], [6.23, 6.26, 8.31], [9.32, 9.44, 0.67], [7.03, 10.0, 10.15], [2.98, 3.72, 2.18], [0.36, 9.35, 4.65], [2.87, 1.87, 0.63], [1.7, 1.78, 9.03], [2.55, 7.7, 1.02], [0.23, 0.28, 6.95], [4.01, 5.61, 0.74], [2.44, 10.2, 8.16], [8.17, 7.58, 10.04], [8.77, 9.59, 8.5], [7.07, 0.5, 7.1], [3.89, 8.15, 7.17], [0.88, 8.47, 7.13], [0.28, 10.4, 9.29], [5.02, 4.57, 2.91], [4.86, 2.44, 6.27], [9.78, 4.58, 7.81], [5.07, 4.11, 8.64], [3.08, 3.08, 4.58], [7.16, 10.53, 3.97], [4.29, 7.96, 4.68], [8.93, 6.57, 4.08], [5.52, 6.86, 2.16], [9.04, 8.94, 3.19], [1.86, 8.07, 9.27], [0.47, 2.67, 6.92], [0.44, 0.93, 0.81], [2.85, 3.33, 7.48], [9.9, 0.73, 3.0], [4.58, 0.03, 7.12], [6.55, 4.29, 6.43], [4.92, 3.22, 0.6], [9.83, 2.23, 9.18], [6.32, 8.79, 8.11], [8.29, 5.87, 6.56], [2.1, 7.19, 5.36], [7.11, 2.41, 5.07], [5.87, 9.36, 5.62], [2.46, 9.64, 5.71], [4.98, 0.68, 0.36], [9.18, 2.55, 1.29], [1.32, 5.69, 9.35], [5.75, 7.78, 10.55], [0.8, 3.35, 0.3], [4.0, 6.76, 9.13], [9.13, 0.87, 5.21], [2.51, 8.71, 3.38], [10.45, 6.56, 5.8], [2.6, 1.33, 6.41], [9.99, 6.96, 8.29], [1.34, 4.92, 4.17], [2.54, 10.14, 0.38], [7.72, 0.61, 1.63], [4.24, 1.76, 8.83], [3.2, 6.22, 3.18], [7.59, 4.08, 8.52], [6.82, 7.93, 3.88], [2.91, 3.96, 9.93], [10.51, 7.12, 0.65], [1.47, 5.41, 1.42], [8.52, 2.44, 7.1], [6.3, 7.02, 6.06], [8.23, 6.8, 1.8], [9.74, 4.92, 2.22]], "Hf": [[4.1, 5.38, 6.01], [5.41, 1.9, 2.97], [2.27, 0.77, 2.97], [6.73, 5.21, 0.24], [8.58, 8.76, 5.99], [4.75, 9.43, 2.27], [7.11, 2.08, 9.92], [9.41, 3.81, 4.86]]}}, "density": {"method": "The volume that VASP's r²SCAN gave after the learned potential's quench.", "known_error": "Against 31 measured amorphous metals it was 3% high on average, and its root-mean-square error in a change was 9%.", "g_per_cm3": 8.35}}